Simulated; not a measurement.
{"formula": "Rh6IrPt", "space_group": "P4/mmm", "property": "relaxed structure and formation energy", "method": {"name": "r²SCAN", "program": "dft", "known_error": "On alloys and other crystals with few anions or none in our tests, it missed measured formation enthalpies by 0.05 eV per atom and volumes by 1.5% on average. Its competing phases and elements may have used any of our builds. Put on one zero, their energies agreed within 0.13 meV per atom in nine of ten, but about one magnetic run in fifty ended in another state."}, "notes": ["A learned potential took the relaxation's first steps, and DFT finished it. No distortion of lower symmetry was looked for, except any that an order of spins or orbitals brings, so the crystal may be unstable against one.", "The values with spin–orbit coupling rest on a further run, with no atom moved. All the others leave it out.", "The hull is built from a list of measured and predicted phases of these elements, in the same method. Most of those were relaxed by a learned potential and then loosely by DFT, which in a few left the potential's cell as it was.", "In our tests the cohesive energies of 22 transition metals missed by 0.4 eV per atom on average, and a compound carries its elements' errors in proportion.", "The states at the Fermi level are averaged over about 0.1 eV.", "A label such as Rh1 counts that element's sites, in the structure's order.", "The formation energy is relative to fcc Rh, fcc Ir and fcc Pt.", "Our list of phases has no other structure of this formula, so none was compared."], "values": {"formation_energy_eV_per_atom": -0.029, "energy_above_hull_meV_per_atom": 0, "cohesive_energy_eV_per_atom": 5.71, "band_gap_eV": 0.0, "states_at_fermi_level_per_eV_per_atom": 1.16, "unenhanced_sommerfeld_coefficient_mJ_per_K2_per_mol_of_atoms": 2.74, "density_g_per_cm3": 14.94, "volume_Å3_per_atom": 13.96, "magnetic_order": "none", "formation_energy_with_spin_orbit_eV_per_atom": -0.036, "band_gap_with_spin_orbit_eV": 0.0, "states_at_fermi_level_with_spin_orbit_per_eV_per_atom": 1.16, "dimensions_of_bonding": 3, "is_polar": false, "nearest_neighbours_Å": {"Rh–Ir": 2.68, "Rh–Rh": 2.68, "Rh–Pt": 2.7}, "neighbours": {"Rh1": "8 Rh at 2.68 Å and 4 Ir at 2.70 Å [cuboctahedron]", "Rh2": "4 Pt at 2.70 Å and 8 Rh at 2.73 Å [cuboctahedron]", "Rh3": "8 Rh (2 at 2.68, 4 at 2.70 and 2 at 2.73 Å), 2 Ir at 2.68 Å and 2 Pt at 2.73 Å [cuboctahedron]", "Ir": "12 Rh (8 at 2.68 and 4 at 2.70 Å) [cuboctahedron]", "Pt": "12 Rh (4 at 2.70 and 8 at 2.73 Å) [cuboctahedron]"}, "shortest_distances_of_other_pairs_Å": {"Ir–Ir": 3.82, "Pt–Pt": 3.82, "Ir–Pt": 3.83}, "lowest_mixture_of_other_formulas": [{"formula": "Rh2IrPt", "space_group": "P4/mmm", "share_of_atoms": 0.5, "formation_energy_eV_per_atom": -0.05, "structure_is_from": "our own calculations"}, {"formula": "Rh", "share_of_atoms": 0.5}], "energy_above_that_mixture_meV_per_atom": -4}, "structure": {"cell": {"a": 3.82, "c": 7.653}, "sites": [["Rh", "1a", 0, 0, 0], ["Rh", "1b", 0, 0, 0.5], ["Rh", "4i", 0, 0.5, 0.2453], ["Ir", "1c", 0.5, 0.5, 0], ["Pt", "1d", 0.5, 0.5, 0.5]], "relaxed_in": "r²SCAN", "before_relaxation": {"source": "a calculated one from the Open Quantum Materials Database", "space_group": "P4/mmm", "cell": {"a": 3.847, "c": 7.711}, "sites": [["Rh", "1a", 0, 0, 0], ["Rh", "1b", 0, 0, 0.5], ["Rh", "4i", 0, 0.5, 0.2453], ["Ir", "1c", 0.5, 0.5, 0], ["Pt", "1d", 0.5, 0.5, 0.5]]}}, "notes_on_the_results": {"notes": ["The relaxed crystal is itself among the listed phases, one from OQMD.", "No lower state came from starting with parallel or opposed spins."]}, "run_times": {"relaxation_and_ground_state": ["The learned potential PET-MAD, first guess at the structure, which DFT may not use (8 atoms): 16 s on 4 vCPUs (AMD EPYC).", "r²SCAN single point, 19 runs (8 atoms): from 7 s (294 k-points, light settings) to 17 s (294 k-points, spin-polarised, light settings) on 4 vCPUs (AMD EPYC), summing to 3.9 min.", "r²SCAN relaxation (8 atoms, 384 k-points, 6 steps): 18 s on 4 vCPUs (AMD EPYC).", "r²SCAN single point with band energies (8 atoms, 384 k-points, bands at 175 k-points): 15 s on 4 vCPUs (AMD EPYC).", "r²SCAN single point with density of states (8 atoms, 216 k-points, 1,728-point k-mesh for the density of states): 16 s on 4 vCPUs (AMD EPYC).", "r²SCAN+SOC single point with density of states (8 atoms, 216 k-points, 1,728-point k-mesh for the density of states): 20 s on 16 vCPUs (AMD EPYC).", "Together these used 25 vCPU-minutes."]}}